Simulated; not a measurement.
{"formula": "CdGa4As4Se", "space_group": "R3m", "property": "point defect", "of": {"defect": "Se vacancy"}, "method": {"name": "DD-RSH-CAM supercell at one k-point, with the atoms held where r²SCAN left them after a search in PBEsol, and corrected for its size", "program": "VASP 6.6.1, with our DFT code for the band gap and the permittivities, and pydefect 0.10.1 for the correction", "known_error": "Seven anion vacancies' levels were 0.2 eV from measured ones on average."}, "notes": ["Charges from +2 to −2 were calculated, in a supercell of 70 atoms whose images lie 10.7 Å apart. There, at one mean-value k-point, away from Γ, VASP relaxed 13 defect structures with PBEsol, and then, with r²SCAN, the best at each charge that the defect held. A relaxation stops, often at its first step in the second functional, once it is predicted to gain under 4 meV more in the first or 8 meV in the second, and that gain is counted. One that runs out of steps may have up to 50 meV left. The size correction (after Kumagai and Oba) uses a static permittivity of 13.3 to 13.4 by axis.", "VASP then ran DD-RSH-CAM on four of the defect's structures and on the perfect cell, with the atoms held. Those are the states that were stable in r²SCAN or might become so, and the hybrid hasn't tested any other charge. The valence-band top is the perfect cell's highest level, moved by r²SCAN's step from its k-point to the true top, and the gap of 1.3 eV is DD-RSH-CAM's by our DFT code. DD-RSH-CAM's share of exact exchange falls from 100% at short range to 9% at long range, which is the inverse of the crystal's electronic permittivity, and is half way between at 0.4 Å."], "caution": "Some of these results are doubtful; see the notes after them.", "structure": {"cell": {"a": 4.042, "c": 50.452}, "sites": [["Cd", "3a", 0, 0, 0], ["Ga", "3a", 0, 0, 0.1964], ["Ga", "3a", 0, 0, 0.4004], ["Ga", "3a", 0, 0, 0.5941], ["Ga", "3a", 0, 0, 0.7984], ["As", "3a", 0, 0, 0.0513], ["As", "3a", 0, 0, 0.2453], ["As", "3a", 0, 0, 0.4493], ["As", "3a", 0, 0, 0.8473], ["Se", "3a", 0, 0, 0.6422]], "relaxed_in": "r²SCAN", "starting_structure": "a calculated one from the Materials Project"}, "values": {"host_band_gap_eV": 1.29, "stable_charges": null, "transition_levels": [{"charges": "+2/0", "above_valence_band_eV": null, "below_conduction_band_eV": null}, {"charges": "0/-1", "above_valence_band_eV": null, "below_conduction_band_eV": null}]}, "ground_state": {"method": "r²SCAN", "program": "our DFT code", "energy_above_hull_meV_per_atom": 24, "magnetic_order": "none"}, "notes_on_the_results": {"notes": ["As the Fermi level rises through the gap, the defect's charge seems to go from +2 to 0, then −1. (+2/0) isn't settled: at a charge of +1, not every starting structure settled in the search for a distortion that traps its electron. Whatever that state's energy, the charges +2 and 0 cross 0.19 eV above the valence-band top and 1.11 eV below the conduction-band bottom. The charge of 0 may not be stable at all, since the state at a charge of +1 may lie lower. (0/−1) isn't settled, and came out 1.25 eV above the valence-band top and 0.04 eV below the conduction-band bottom.", "Counting from the valence-band top, the study from r²SCAN's energies, in HSE06's gap of 1.1 eV, has (0/−1) at 0.95 eV. That puts (0/−1) 0.16 eV below HSE06's conduction-band bottom.", "At a charge of +2, its nearest Ga (at first 2.43 Å away) moves about 0.45 Å outwards, and its 3 nearest Cd (at first 2.64 Å away) move about 0.35 Å outwards. At a charge of 0, its nearest Ga (at first 2.43 Å away) moves about 0.05 Å outwards, and its 3 nearest Cd (at first 2.64 Å away) move about 0.6 Å inwards. At a charge of −1, with one unpaired electron and 36% of the atoms' spin on one Ga, its nearest Ga (at first 2.43 Å away) moves about 0.35 Å inwards, and its 3 nearest Cd (at first 2.64 Å away) move by 0.5 to 0.8 Å inwards.", "Not every starting structure settled in the search for a distortion that traps an electron at a charge of +2, so a lower state at a charge of +1 may have been missed.", "The remaining notes are on the crystal's structure and ground state.", "At its size, the gap in r²SCAN is typically 20 to 40% too narrow, by our tests, and can be under half the real one."]}, "run_times": {"this_property": ["Our DFT code, r²SCAN DFPT permittivity and Born charges with their ground state (10 atoms, 196 k-points, further k-points of its own for the field's response): 8.5 min on 4 vCPUs (Intel Xeon 6975P-C).", "Our DFT code, RPA@r²SCAN dielectric matrix at one q-point with its ground state (10 atoms, 4 k-points, 993 empty bands, 150 eV screening cutoff): 18 s on 16 vCPUs (AMD EPYC).", "Our DFT code, DD-RSH-CAM single point (10 atoms, 100 k-points): 74 min on 16 vCPUs (AMD EPYC).", "Our DFT code, DD-RSH-CAM's screened stand-in single point with band energies (10 atoms, 100 k-points, bands at 1 k-point): 87 min on 16 vCPUs (Intel Xeon).", "Our DFT code, r²SCAN single point (10 atoms, 49 k-points): 10 s on 4 vCPUs (AMD EPYC).", "Our DFT code, HSE06 single point with band energies (10 atoms, 100 k-points, bands at 1 k-point): 60 min on 16 vCPUs (AMD EPYC).", "Our DFT code, r²SCAN single point with band energies (10 atoms, 100 k-points, bands at 4 k-points): 12 s on 4 vCPUs (AMD EPYC).", "Our DFT code, r²SCAN DFPT Γ-point phonons, permittivity and Born charges with their ground state (10 atoms, 196 k-points, further k-points of its own for the field's response): 2.5 min on 16 vCPUs (AMD EPYC).", "pydefect, finite-size charge corrections, 19 runs: 2 to 5 s each on 4 vCPUs, summing to 51 s.", "Its runs, timed or not, include those on the perfect crystal, and the semilocal search for the defect's structures."]}}